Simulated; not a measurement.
{"formula": "Rb2K2OI2", "space_group": "I4/mmm", "property": "point defect", "of": {"defect": "Co on K's site"}, "method": {"name": "r²SCAN+rVV10 supercell at one k-point, searched from several starting structures in PBEsol, corrected for its size, and set against HSE06's band edges", "program": "VASP 6.6.1, with our DFT code for the band edges and the permittivity, and pydefect 0.10.1 for the correction", "known_error": "Twenty-nine levels of Ti to Cu, nearly all in tetrahedral semiconductors, were 0.2 eV from measured ones on average, but both in gaps of over 3.5 eV were 0.8 too high; formation energies were 0.5 eV off for Schottky and Frenkel pairs, nearly all in halides, and a like calculation of neutral oxygen vacancies was 0.8 eV off."}, "notes": ["Charges from +4 to 0 were calculated, in a supercell of 56 atoms whose images lie 10.6 Å apart. There, at one mean-value k-point, away from Γ, VASP relaxed 22 defect structures with PBEsol, and then, with r²SCAN+rVV10, the best at each charge that the defect held. A relaxation stops, often at its first step in the second functional, once it is predicted to gain under 4 meV more in the first or 8 meV in the second, and that gain is counted. One that runs out of steps may have up to 50 meV left. The size correction (after Kumagai and Oba) uses a static permittivity of 5.6 to 6.0 by axis.", "Only the nearest neighbours are listed, so longer bonds may be left out.", "The remaining notes are on the crystal's structure and ground state.", "The gap in r²SCAN+rVV10 is typically 20 to 30% too narrow, by our tests."], "caution": "Some of these results are doubtful; see the notes after them.", "values": {"stable_charges": null, "transition_levels": null, "formation_energy_with_fermi_level_at_valence_band_top_eV": null, "formation_energy_with_fermi_level_in_mid_gap_eV": null}, "structure": {"cell": {"a": 5.289, "c": 17.948}, "sites": [["Rb", "4e", 0, 0, 0.1495], ["K", "4c", 0, 0.5, 0], ["O", "2a", 0, 0, 0], ["I", "4e", 0, 0, 0.3583]], "relaxed_in": "r²SCAN+rVV10", "starting_structure": "a calculated one, made by putting other elements into a structure from the Materials Project or the Crystallography Open Database and relaxing it with the learned potential PET-OMat"}, "ground_state": {"method": "r²SCAN+rVV10", "program": "our DFT code", "energy_above_hull_meV_per_atom": 0, "magnetic_order": "none"}, "notes_on_the_results": {"notes": ["The band edges are HSE06's, by our DFT code, 2.4 eV apart. Aligned by the mean electrostatic potential, HSE06's valence-band top lies 0.67 eV below r²SCAN+rVV10's, and its conduction-band bottom 0.19 eV above r²SCAN+rVV10's, whose gap is 1.58 eV with the supercell's settings. These values leave out spin–orbit coupling, which hardly changes the ground state's gap. Unless it is said below, a deep level stays put while those edges move, so its depth changes by that edge's shift.", "The defect's levels aren't settled, since at a charge of +4, +3, +2 and +1 a run didn't finish or didn't settle.", "The study goes on without counting those runs of the defect, so none of the numbers below is settled. That leaves no calculated state at a charge of +4, +3 and +2, though one there may be stable. It may lie far lower, so any formation energy below may be far too high, and any charge beyond those that were calculated is a guess. As the Fermi level rises through the gap, the defect's charge goes from +1 to 0. (+1/0) lies 1.28 eV above the valence-band top and 1.16 eV below the conduction-band bottom.", "At a charge of +1, with three unpaired electrons and 84% of the atoms' spin on one Co, it has 2 O at 1.74 Å, where K had 2 O at 2.64 Å and 4 I at 3.67 Å (of which 4 I are now 3.93 Å away), and one O atom has moved 1.1 Å towards the defect's site. At a charge of 0, with two unpaired electrons and 87% of the atoms' spin on one Co, it has 2 O at 1.75 to 1.77 Å, where K had 2 O at 2.64 Å and 4 I at 3.67 Å (of which 4 I are now 4.09 Å away), and one O atom has moved 1.1 Å towards the defect's site.", "Formation energy, not settled: 0.77 eV with the Fermi level in mid-gap (−0.45 eV at the valence-band top and 0.82 eV at the conduction-band bottom), under the conditions of growth that favour the defect most, with chemical potentials, counted from the elements at 0 K, of 0.00 eV for Co and −0.31 eV for K, in equilibrium with solid RbI from the Materials Project and solid K₃CoO₂ from the Materials Project. Where the energy is below zero, the defect would form until it had moved the Fermi level.", "At a charge of 0 the defect can capture a hole from the valence-band top, which frees 1.28 eV. Its luminescence isn't settled, since its levels aren't, so these numbers are only for information. The atoms then move, by 5.2 amu^½ Å in mass-weighted distance, and give 0.38 eV to phonons, so the emission peaks at 0.90 eV. Of that relaxation, 0.13 eV is the correction for the cell's size, mostly for the ions' polarisation beyond it. The motion and its forces are only those within the cell. By the forces that set off that motion, the phonons' mean energy is 20 meV, and so the Huang–Rhys factor is 19. That makes the band 0.21 eV wide at half its height in the cold, and 0.34 eV at 300 K. The two states' parabolas cross 0.53 eV up, which is the classical barrier to capture without light. Any error in HSE06's gap passes into these energies.", "At a charge of +4, +3, +2 and +1 at least one starting structure didn't settle, or rearranged the whole cell, and is left out. Where Co has a partly filled d or f shell, its levels are less sure, since r²SCAN misplaces such a shell. No run was made at a negative charge, since the search stops where PBEsol shows no level of the defect's own for more electrons, so such a state isn't ruled out."]}, "run_times": {"this_property": ["Our DFT code, r²SCAN single point, 2 runs (7 atoms): 6 s (147 k-points) and 7 s (36 k-points) on 4 vCPUs.", "Our DFT code, r²SCAN single point with band energies, 3 runs (7 atoms): from 5 s (36 k-points, bands at 4 k-points) to 11 s (72 k-points, bands at 4 k-points) on 4 vCPUs, summing to 27 s.", "Our DFT code, HSE06 single point (7 atoms, 75 k-points): 34 s on 16 vCPUs (Intel Xeon).", "Our DFT code, r²SCAN DFPT Γ-point phonons, permittivity and Born charges with their ground state (7 atoms, 75 k-points, further k-points of its own for the field's response): 29 s on 16 vCPUs (Intel Xeon).", "pydefect, finite-size charge corrections, 8 runs: 2 to 4 s each on 4 vCPUs (AMD EPYC), summing to 19 s.", "Its runs, timed or not, include those on the perfect crystal, and any on an element, but not those behind its hull of competing phases."]}}